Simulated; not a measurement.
{"formula": "BaYNiO4", "space_group": "I4mm", "property": "orbital make-up of the electronic states", "method": {"name": "r²SCAN+U (U = 2.4 eV on Ni), with Löwdin's projections of the states", "program": "our DFT code", "known_error": "In our tests on eleven compounds of Cr to Ni, VASP's U, which acts on other orbitals than our DFT code's, gave the d states 1 to 9 points more of the valence edge, in one made the lowest empty state another band's, and moved the d states' centre up by up to 0.4 eV and the anion's p down by up to 0.6 in the five where those were compared, while another choice of orbitals often changes a share by 10 to 60% of itself."}, "notes": ["Our DFT code projects the states on free atoms' orbitals, made orthogonal by Löwdin's method, and our own script averages over energy, so counts and shares are approximate.", "A shell's centre is the mean energy of the middle 80% of its filled states, over all its element's atoms, and its marks are the means around their 10% and 90% points. Its count includes its share of the bonds, so a formally empty shell has one too.", "What a shell has below the lowest energy that is counted, as in the 2s bands of N, O and F, is left out, so its count can be short.", "Energies are from the Fermi level, and states are counted down to −12 eV, or −17 for Ba 5p. A shell may have gaps between its marks, so its centre is a mean and needn't be a level. Weight in a distant band can pull a mark far out, and the centre too.", "The U lowers the filled states of the shell that it acts on and raises the empty ones, so these figures depend on its size.", "Densities of states are of both spins, and are converged to about 5%, except beside narrow peaks and in dips. Those at the Fermi level are averaged over about 0.1 eV, so beside a steep edge they take in its tail.", "The rest of the states lies in shells that aren't named, such as most elements' outer s, or in no orbital, as between the atoms. Most metals' empty p shells aren't projected on, so their neighbours' counts and shares take in part of that weight.", "The empty d shell of Ba is projected on for the shares, and not for the counts.", "The d shells of Ba and Y are wide enough to take in part of the neighbours' states, so their weight in the filled states and at the Fermi level can be too high.", "These states are calculated without spin–orbit coupling, which would split Ba 5p.", "The remaining notes are on the crystal's structure and ground state.", "r²SCAN+U can choose the wrong magnetic order, or give one to a crystal that really has none."], "caution": "The crystal's structure or ground state is in some doubt; see the notes after the results.", "structure": {"cell": {"a": 3.811, "c": 12.698}, "sites": [["Ba", "2a", 0, 0, 0], ["Y", "2a", 0, 0, 0.2811], ["Ni", "2a", 0, 0, 0.6521], ["O", "2a", 0, 0, 0.4565], ["O", "2a", 0, 0, 0.8042], ["O", "4b", 0, 0.5, 0.1646]], "relaxed_in": "r²SCAN+U (U = 2.4 eV on Ni)", "starting_structure": "a guess, made by putting other elements into a known structure and scaling its cell"}, "values": {"filled_shells": {"Ba 5p": {"electrons_per_atom": 5.9, "centre_eV": -10.59, "lower_mark_eV": -11.0, "upper_mark_eV": -8.4}, "Y 4d": {"electrons_per_atom": 1.2, "centre_eV": -2.73, "lower_mark_eV": -5.7, "upper_mark_eV": -1.3}, "Ni 3d": {"electrons_per_atom": 8.1, "centre_eV": -3.8, "lower_mark_eV": -5.8, "upper_mark_eV": -1.5}, "O 2p": {"electrons_per_atom": 5.1, "centre_eV": -2.48, "lower_mark_eV": -5.5, "upper_mark_eV": -0.9}}, "states_at_the_fermi_level_per_eV_per_atom": 0.15, "mean_states_per_eV_per_atom_in_ranges_from_the_fermi_level": {"−1.5 to 0 eV": 0.7, "−0.3 to 0 eV": 0.13, "0 to 0.3 eV": 0.15, "0 to 1.5 eV": 0.084}, "shares_at_the_fermi_level_percent": {"O 2p": 70, "Ni 3d": 22, "Ba 5d": 2, "Y 4d": 1, "the rest": 5}, "states_at_the_fermi_level_per_eV_per_atom_of_its_element": {"Ba 5d": 0.019, "Y 4d": 0.013, "Ni 3d": 0.23, "O 2p": 0.18}}, "ground_state": {"method": "r²SCAN+U", "program": "our DFT code", "energy_above_hull_meV_per_atom": 122, "magnetic_order": "ferromagnetic", "kind_of_order_is_decided_in_this_method": false}, "notes_on_the_results": {"notes": ["Within 1.5 eV of the Fermi level the density of states, per eV and atom and averaged over about 0.1 eV, is highest (1.64) at −1.45 eV. It stays above half of that from −2.38 to −0.83 eV, which reaches beyond those 1.5 eV. Within 1.5 eV of the Fermi level it is lowest (0.032) at the upper end of that range.", "The remaining notes are on the crystal's structure and ground state.", "The magnetic order is undecided, since the lowest states are too close to rank with confidence.", "The Ni ions lie on a symmetry axis and, by a rough count from the net moment, may have their d level partly filled, and no run started from a Jahn–Teller distortion that alternates from ion to ion. So r²SCAN+U could have missed a gap that needs such a distortion, or an order of the orbitals or charges.", "The electrons with a U may settle in several states, and this is the lowest that a search found in this cell.", "The crystal comes out as a metal with its U, which suits insulators: a U favours moments, and an order of charges or orbitals that would open a gap can be missed."]}, "run_times": {"this_property": ["Our DFT code, r²SCAN+U single point with density of states, 2 runs (7 atoms, 10×10×10 k-mesh, 18×18×18 k-mesh for the density of states, spin-polarised): 53 to 63 s each on 16 vCPUs (AMD EPYC).", "Of these, the runs added for the analysis of the shells (methods run: r²SCAN+U) used 17 vCPU-minutes.", "Of these, the runs added for the analysis of the Fermi level (methods run: r²SCAN+U) used 14 vCPU-minutes.", "A calculation may also rest on runs that weren't added for it."]}}